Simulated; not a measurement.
{"formula": "V12WSn3", "space_group": "Pmmm", "property": "orbital make-up of the electronic states", "method": {"name": "r²SCAN, with Löwdin's projections of the states", "program": "our DFT code", "known_error": "In our tests on 61 crystals, our DFT code and VASP agreed within 0.05 eV on a centre and 1 point on a share nine times in ten, but another choice of orbitals often changes a share by 10 to 60% of itself, and typically moves a centre by 0.1 eV, or by 0.3 for an early metal's d and 0.7 for a metal's p."}, "notes": ["Our DFT code projects the states on free atoms' orbitals, made orthogonal by Löwdin's method, and our own script averages over energy, so counts and shares are approximate.", "A shell's centre is the mean energy of the middle 80% of its filled states, over all its element's atoms, and its marks are the means around their 10% and 90% points. Its count includes its share of the bonds, so a formally empty shell has one too.", "Energies are from the Fermi level, and states are counted down to −17 eV. A shell may have gaps between its marks, so its centre is a mean and needn't be a level. Weight in a distant band can pull a mark far out, and the centre too.", "Densities of states are of both spins, and are converged to about 5%, except beside narrow peaks and in dips. Those at the Fermi level are averaged over about 0.1 eV, so beside a steep edge they take in its tail.", "The rest of the states lies in shells that aren't named, such as most elements' outer s, or in no orbital, as between the atoms. Most metals' empty p shells aren't projected on, so their neighbours' counts and shares take in part of that weight.", "These states are calculated without spin–orbit coupling, which would split Sn 5p and W 5d."], "caution": "The crystal's structure or ground state is in some doubt; see the notes after the results.", "values": {"filled_shells": {"V 3d": {"electrons_per_atom": 4.0, "centre_eV": -1.44, "lower_mark_eV": -3.4, "upper_mark_eV": -0.3}, "W 5d": {"electrons_per_atom": 5.1, "centre_eV": -2.3, "lower_mark_eV": -3.6, "upper_mark_eV": -0.8}, "Sn 5s": {"electrons_per_atom": 1.3, "centre_eV": -8.56, "lower_mark_eV": -9.4, "upper_mark_eV": -5.6}, "Sn 5p": {"electrons_per_atom": 3.2, "centre_eV": -3.41, "lower_mark_eV": -5.1, "upper_mark_eV": -1.5}}, "states_at_the_fermi_level_per_eV_per_atom": 1.04, "mean_states_per_eV_per_atom_in_ranges_from_the_fermi_level": {"−1.5 to 0 eV": 1.34, "−0.3 to 0 eV": 1.21, "0 to 0.3 eV": 0.74, "0 to 1.5 eV": 0.81}, "shares_at_the_fermi_level_percent": {"V 3d": 88, "Sn 5p": 2, "W 5d": 2, "the rest": 8}, "states_at_the_fermi_level_per_eV_per_atom_of_its_element": {"V 3d": 1.21, "W 5d": 0.32, "Sn 5s": 0.016, "Sn 5p": 0.12}}, "structure": {"cell": {"a": 4.915, "b": 4.926, "c": 9.818}, "sites": [["V", "2i", 0.26, 0, 0], ["V", "2j", 0.2505, 0, 0.5], ["V", "2r", 0, 0.5, 0.1178], ["V", "2r", 0, 0.5, 0.3726], ["V", "4v", 0.5, 0.2594, 0.241], ["W", "1f", 0.5, 0.5, 0], ["Sn", "1h", 0.5, 0.5, 0.5], ["Sn", "2q", 0, 0, 0.2488]], "relaxed_in": "r²SCAN", "starting_structure": "a calculated one from the Alexandria database"}, "ground_state": {"method": "r²SCAN", "program": "our DFT code", "energy_above_hull_meV_per_atom": 32, "magnetic_order": "antiferromagnetic"}, "notes_on_the_results": {"notes": ["Within 1.5 eV of the Fermi level the density of states, per eV and atom and averaged over about 0.1 eV, is highest (1.51) at −1.25 eV. It stays above half of that from −1.98 to +0.13 eV, which reaches beyond those 1.5 eV. Within 1.5 eV of the Fermi level it is lowest (0.64) at +0.75 eV.", "The remaining notes are on the crystal's structure and ground state.", "DFT often gives a metal weak moments that the real one lacks, so this one's may not be real.", "In its magnetic order, a distortion strains the crystal by up to 0.3% and shifts atoms by up to 0.02 Å, which is averaged out in the structure that is given."]}, "run_times": {"this_property": ["Our DFT code, r²SCAN single point with density of states (16 atoms, 196 k-points, 1,274-point k-mesh for the density of states, spin-polarised): 6.2 min on 16 vCPUs (AMD EPYC)."]}}